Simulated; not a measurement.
{"formula": "LiN3·H2O", "space_group": "P6_3/mcm", "property": "Seebeck coefficient against doping and temperature", "of": {"carriers": "holes"}, "method": {"name": "Boltzmann equation at a constant relaxation time, on r²SCAN's bands with spin–orbit coupling", "program": "The DFT code and BoltzTraP2 26.3.1", "known_error": "In our only tests with gaps over 1 eV in r²SCAN, on three oxides and TiCoSb, whose gaps reach 2.2 eV, it fell short of all 14 measured coefficients, typically by a third."}, "notes": ["BoltzTraP2 interpolated the bands from 32 k-points that symmetry leaves distinct, and misses further points near the edges by about 3 meV.", "Each mass is that of one parabolic band with as many holes and the same conductivity or Seebeck coefficient.", "The values without an axis are for grains of all orientations side by side.", "While one sign of carrier conducts, the coefficient depends on how the relaxation time changes with energy, and not on its length. The second set of values has scattering in proportion to the density of states, which in doped crystals missed measurements by more, nearly always falling short, and sometimes had the wrong sign.", "The highest power factor is sought among the dopings of 10¹⁷ to 10²¹ per cm³ that give the coefficient the carriers' own sign, and leave the Fermi level within 0.5 eV of the gap.", "Doping only moves the Fermi level in the static crystal's bands, which is crude at 10²¹ per cm³. Phonon drag and polarons are left out, and whether the crystal can be so doped or so heated isn't calculated.", "The remaining notes are on the crystal's structure and ground state.", "r²SCAN makes azides too stable beside N₂. So an azide can seem stable though the real one would release energy by giving off N₂.", "The gap in r²SCAN is typically 20 to 30% too narrow, by our tests."], "values": {"net_doping_per_cm3": [1e+18, 1e+19, 1e+20, 1e+21], "seebeck_coefficient_microvolt_per_K": {"300 K": [598, 401, 208, 52], "600 K": [685, 487, 291, 118], "900 K": [744, 546, 349, 166]}, "seebeck_coefficient_with_scattering_by_density_of_states_microvolt_per_K": {"300 K": [547, 350, 162, -1], "600 K": [628, 430, 234, 54], "900 K": [682, 483, 286, 98]}, "seebeck_coefficient_by_axis_microvolt_per_K": {"a": {"300 K": [602, 405, 212, 42], "600 K": [694, 496, 300, 138], "900 K": [763, 565, 369, 191]}, "c": {"300 K": [596, 398, 206, 58], "600 K": [679, 481, 284, 104], "900 K": [728, 530, 332, 143]}}, "conductivity_over_relaxation_time_1e18_per_ohm_m_s": {"300 K": [0.013, 0.13, 1.2, 8.2], "600 K": [0.0092, 0.092, 0.89, 6.5], "900 K": [0.0066, 0.065, 0.64, 5.2]}, "conductivity_over_relaxation_time_by_axis_1e18_per_ohm_m_s": {"a": {"300 K": [0.0077, 0.077, 0.76, 4.9], "600 K": [0.0057, 0.057, 0.55, 4.2], "900 K": [0.0044, 0.044, 0.43, 3.7]}, "c": {"300 K": [0.023, 0.23, 2.2, 15], "600 K": [0.016, 0.16, 1.5, 11], "900 K": [0.011, 0.11, 1.1, 8.3]}}, "fermi_level_below_the_valence_band_top_eV": {"300 K": [-0.12, -0.06, 0.01, 0.13], "600 K": [-0.3, -0.18, -0.06, 0.1], "900 K": [-0.51, -0.33, -0.15, 0.05]}, "conductivity_mass_in_electron_masses": {"300 K": [2.2, 2.2, 2.3, 3.5], "600 K": [3.1, 3.1, 3.2, 4.3], "900 K": [4.3, 4.3, 4.4, 5.4]}, "seebeck_mass_in_electron_masses": {"300 K": [2.3, 2.3, 2.2, 1.8], "600 K": [2.2, 2.2, 2.2, 2.2], "900 K": [2.3, 2.3, 2.3, 2.4]}, "highest_power_factor_over_relaxation_time_1e10_W_per_m_K2_s": {"300 K": 5.8, "600 K": 10, "900 K": 14}, "doping_at_that_power_factor_per_cm3": {"300 K": 2e+20, "600 K": 4e+20, "900 K": 9e+20}, "seebeck_coefficient_at_that_power_factor_microvolt_per_K": {"300 K": 161, "600 K": 175, "900 K": 174}, "gap_of_these_bands_eV": 4.14}, "structure": {"cell": {"a": 9.173, "c": 5.496}, "sites": [["Li", "2b", 0, 0, 0], ["Li", "4d", "1/3", "2/3", 0], ["O", "6g", 0.1782, 0, 0.25], ["N", "6g", 0.5952, 0, 0.25], ["N", "12j", 0.1475, 0.671, 0.25], ["H", "12j", 0.0987, 0.2908, 0.25]], "relaxed_in": "r²SCAN", "starting_structure": "a measured one from the Crystallography Open Database"}, "ground_state": {"method": "r²SCAN", "program": "dft", "energy_above_hull_meV_per_atom": 230, "magnetic_order": "none"}, "notes_on_the_results": {"notes": ["The bands have a gap of 4.14 eV, against a gap of 4.14 eV without spin–orbit coupling.", "Within 0.3 eV of their top, the valence bands have maxima at Γ (one valley), at a point near k = (0.33, 0.33, 0.25) (4 valleys, 0.14 eV lower), at M (3 valleys, 0.22 eV lower) and at K (2 valleys, 0.28 eV lower). Here k is in the reciprocal axes of the conventional cell. Valleys with a barrier of under 15 meV between them count as one."]}, "run_times": {"this_property": ["r²SCAN+SOC single point with band energies, 2 runs (42 atoms, 45 k-points): 29 s (bands at 16 k-points) and 51 s (bands at 40 k-points) on 16 vCPUs (Intel Xeon).", "BoltzTraP2, band interpolation and Boltzmann transport (42 atoms, 20 bands, 32 irreducible k-points): 5 s on 4 vCPUs (Intel Xeon).", "BoltzTraP2, band interpolation and search for valleys (42 atoms, 20 bands, 32 irreducible k-points): 2 s on 4 vCPUs (Intel Xeon).", "Together these used 22 vCPU-minutes."]}}